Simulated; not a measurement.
{"formula": "LaAgGaAl2", "space_group": "Imm2", "property": "Bader charges", "method": {"name": "r²SCAN, with Bader's analysis of the density", "program": "our DFT code", "known_error": "In our tests on over 100 crystals, our DFT code's and VASP's mean charges of an element differed by 0.01 e in the median, and by about 0.3 e at most, in perchlorates, where our DFT code's match a calculation with all the electrons."}, "notes": ["Sites are numbered by element in the order of the structure's list, and are given only where an element's atoms differ by 0.05 e or more.", "A Bader charge is not an oxidation state: in a salt it's usually smaller, and in an alloy it also counts how the atoms share the space.", "Our own script averages the atoms' charges, and gives any maximum of the density on a bond between two like atoms of a non-metal or metalloid to those atoms.", "Electrons between the atoms, as in an electride, count as an atom's unless the density has a maximum there."], "values": {"mean_charges_e": {"La": 1.43, "Ag": -1.08, "Ga": -1.36, "Al": 0.51}, "charges_of_unlike_sites_e": {"Al1": 0.46, "Al2": 0.55}, "mean_basin_volumes_Å3": {"La": 23.3, "Ag": 24.2, "Ga": 24.9, "Al": 15.7}}, "structure": {"cell": {"a": 4.289, "b": 4.36, "c": 11.103}, "sites": [["La", "2a", 0, 0, 0], ["Ag", "2b", 0, 0.5, 0.2498], ["Ga", "2a", 0, 0, 0.3888], ["Al", "2a", 0, 0, 0.616], ["Al", "2b", 0, 0.5, 0.7537]], "relaxed_in": "r²SCAN", "starting_structure": "a calculated one from the Alexandria database"}, "ground_state": {"method": "r²SCAN", "program": "our DFT code", "energy_above_hull_meV_per_atom": 4, "magnetic_order": "none"}, "run_times": {"this_property": ["Our DFT code, r²SCAN single point with Bader charges (5 atoms, 864 k-points): 24 s on 4 vCPUs (AMD EPYC)."]}}